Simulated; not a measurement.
{"formula": "Na3Ca2TaSe6", "space_group": "C2/m", "property": "electric field gradients and quadrupole couplings", "method": {"name": "r²SCAN+rVV10", "program": "dft", "known_error": "In our tests on 74 crystals, 83 quadrupole couplings of various elements lay typically 10% from the measured ones, and within 25% four times in five, though small ones can be far off."}, "notes": ["The gradients are for atoms at rest. Vzz is the tensor's principal value of largest size. A coupling is the size of eQVzz/h, for the isotope's tabulated quadrupole moment Q (Stone, IAEA, INDC(NDS)-0833, 2021). A site's number counts its element's sites in the structure's order.", "Spin–orbit coupling is left out, which can move the gradients at and beside Ta. In our tests it moved some heavy elements' by next to nothing, and Bi's in Bi₂Se₃ by over half.", "The remaining notes are on the crystal's structure and ground state.", "The gap in r²SCAN+rVV10 is typically 20 to 30% too narrow, by our tests.", "With spin–orbit coupling a gap in r²SCAN+rVV10 is usually too narrow, so it needn't be nearer the real one than the gap without."], "structure": {"cell": {"a": 7.037, "b": 12.189, "c": 7.167, "beta": 109.35}, "sites": [["Na", "2a", 0, 0, 0], ["Na", "4g", 0, 0.3284, 0], ["Ca", "4h", 0, 0.1663, 0.5], ["Ta", "2d", 0, 0.5, 0.5], ["Se", "4i", 0.276, 0, 0.7246], ["Se", "8j", 0.2269, 0.3488, 0.7273]], "relaxed_in": "r²SCAN+rVV10", "starting_structure": "a calculated one from the Alexandria database"}, "values": {"sites": {"Na1": {"Vzz_1e21_V_per_m2": 0.94, "asymmetry": 0.23, "Vzz_axis": "towards a neighbouring Se", "isotope": "23Na", "quadrupole_coupling_size_MHz": 2.37, "highest_NQR_line_MHz": 1.2}, "Na2": {"Vzz_1e21_V_per_m2": -0.48, "asymmetry": 0.0, "Vzz_axis": "towards a neighbouring Se", "isotope": "23Na", "quadrupole_coupling_size_MHz": 1.2, "highest_NQR_line_MHz": 0.6}, "Ca": {"Vzz_1e21_V_per_m2": 0.28, "asymmetry": 0.15, "isotope": "43Ca", "quadrupole_coupling_size_MHz": 0.277, "highest_NQR_line_MHz": 0.059}, "Ta": {"Vzz_1e21_V_per_m2": -5.11, "asymmetry": 0.43, "isotope": "181Ta", "quadrupole_coupling_size_MHz": 391, "highest_NQR_line_MHz": 82.3}, "Se1": {"Vzz_1e21_V_per_m2": 8.41, "asymmetry": 0.15}, "Se2": {"Vzz_1e21_V_per_m2": 9.91, "asymmetry": 0.13}}}, "ground_state": {"method": "r²SCAN+rVV10", "program": "dft", "energy_above_hull_meV_per_atom": 16, "magnetic_order": "none"}, "run_times": {"this_property": ["r²SCAN+rVV10 single point with electric field gradients (12 atoms, 135 k-points): 13 s on 16 vCPUs (Intel Xeon)."]}}